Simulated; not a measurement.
{"formula": "MgTa6C3S6", "space_group": "C2/m", "property": "optical response and colour of a metal", "method": {"name": "r²SCAN", "program": "dft", "known_error": "In our tests on 21 metals, its reflectance near 633 nm missed the measured one by 4 percentage points in the median, but by 19 to 28 in copper, TiN and AuAl₂, and in an earlier test by 38 in VN."}, "notes": ["The spectrum is that of independent particles, without local fields or spin–orbit coupling. The free electrons' damping isn't calculated, but taken as 0.1 eV. The transitions between bands are smeared by 0.1 eV, and their lifetimes, which would smooth peaks and dips, are left out.", "A reflectance is a flat surface's at normal incidence, and the colour is that of its mirror reflection in daylight. They and ε are means over polarisations. The film is free-standing and has that mean ε, and the sunlight is AM1.5G. The sphere is far smaller than the wavelength, and a value for a range is a mean over photon energy. The dip is the lowest clear local minimum from 390 to 750 nm, and its place is only rough.", "The lowest plasmon is taken as the first energy at which ε₁ rises through zero with an ε₂ under 2, or under 5 if that zero is sharp. The strongest peak of energy loss can lie far higher."], "structure": {"cell": {"a": 5.751, "b": 9.971, "c": 9.093, "beta": 102.18}, "sites": [["Mg", "2a", 0, 0, 0], ["Ta", "4i", 0.1245, 0, 0.3749], ["Ta", "8j", 0.1238, 0.3334, 0.3721], ["C", "2d", 0, 0.5, 0.5], ["C", "4h", 0, 0.1678, 0.5], ["S", "4i", 0.2721, 0, 0.8113], ["S", "8j", 0.2303, 0.1674, 0.1892]], "relaxed_in": "r²SCAN", "starting_structure": "a guess, made by putting other elements into another crystal's structure, and relaxing or resizing it with learned potentials"}, "values": {"unscreened_plasma_energy_of_free_electrons_eV": 4.24, "least_unscreened_plasma_energy_over_polarisations_eV": 1.09, "polarisation_of_plasmon_and_onset": "in the direction in which the crystal conducts best", "lowest_plasmon_eV": 1.81, "interband_onset_eV": null, "width_of_clear_window_above_plasmon_eV": 0.0, "reflectance_percent": {"450 nm": 36, "550 nm": 28, "633 nm": 25, "650 nm": 25}, "permittivity_at_633_nm": {"ε1": 7.0, "ε2": 3.3}, "dip_in_reflectance": {"wavelength_nm": 660, "reflectance_percent": 25}, "interband_ε2": {"0.5 eV": 16, "0.75 eV": 13, "1 eV": 10, "1.25 eV": 3.9, "1.5 eV": 2.3, "2 eV": 3.2, "3 eV": 10, "5 eV": 11}, "colour_CIELAB": {"L*": 60, "a*": 0, "b*": -11, "C*": 11}, "sunlight_absorbed_by_an_opaque_piece_percent": 53, "daylight_through_a_10_nm_film_percent": 58, "width_of_hyperbolic_range_eV": 1.28, "absorption_of_a_small_sphere_in_water_um2_per_um3": {"400 to 700 nm": 13, "700 to 1350 nm": 13}, "mean_interband_ε2_from_800_to_2500_nm": 8.7}, "ground_state": {"method": "r²SCAN", "program": "dft", "energy_above_hull_meV_per_atom": 0, "magnetic_order": "none"}, "notes_on_the_results": {"notes": ["The free electrons' plasma energy is 4.24 eV (5.1 along b, 5.1 along a and 1.1 perpendicular to the ab plane). The plasmon is given for light polarised in the direction in which the crystal conducts best. With the transitions between bands, the lowest plasmon lies at 1.81 eV, where that polarisation's ε₁ rises through zero and ε₂, with the free electrons' part, is 2.9. With such a loss a zero counts only if its width is under a fifth of its energy, and this one's width is 0.32 eV.", "Up to 8 eV, the mean ε₂ of the transitions between bands has local peaks of 11 at 3.2 eV and 12 at 5.2 eV. For light polarised in the direction in which the crystal conducts best, the ε₂ of the transitions between bands is already over 1 at 0.3 eV, the lowest energy that is looked at, so no onset is given. It is over 1 at the plasmon, so no clear window, in which it would stay under 1, opens there.", "At 633 nm, by axis, ε is 2.2 + 3.7i along b, 2.2 + 3.7i along a and 17 + 2.4i perpendicular to the ab plane. Depending on the polarisation, the reflectance runs from 19 to 37%, a contrast of 18 points.", "Between 0.5 and 5 eV, a small sphere of it in water absorbs with its most prominent peak at 1.65 eV, where its cross-section for each volume is 40 μm² per μm³ and ε is −3.3 + 2.9i for the polarisation that absorbs most. The sphere's plasmon needs ε₁ near −3.5 and a small ε₂.", "From 0.38 eV to 1.66 eV the crystal is hyperbolic: ε₁ is negative for one polarisation and positive for another, and in both larger in size than ε₂. The loss matters least at 1.28 eV, where ε is −15 + 5.9i along a and 14 + 1.1i perpendicular to the ab plane. Its lower end is set by the positive ε₁, and just beyond it ε is 4.7 + 5.0i perpendicular to the ab plane. Its upper end is set by the negative ε₁, and just beyond it ε is −2.8 + 2.9i along a."]}, "run_times": {"this_property": ["r²SCAN single point with independent-particle optics (16 atoms, 245 k-points, 176 bands, k·p interpolation between the k-points): 80 s on 16 vCPUs (AMD EPYC)."]}}